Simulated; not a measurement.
{"formula": "PdAu2Sb4", "space_group": "C2/m", "property": "Mössbauer parameters", "of": {"nucleus": "197Au"}, "method": {"name": "r²SCAN", "program": "dft", "known_error": "Those of linear gold(I) were 11 to 38% too small, and those of square-planar gold(III) up to 1.9 mm/s off, most of all where the measured one is near zero."}, "notes": ["Spin–orbit coupling is left out, which can move the gradients at and beside Au and Sb. In our tests it moved some heavy elements' by next to nothing, and Bi's in Bi₂Se₃ by over half.", "The line was fitted to shifts from −1.47 to +2.45 mm/s, so one outside that range may be further off."], "values": {"sites": {"Au": {"isomer_shift_mm_per_s": null, "quadrupole_splitting_mm_per_s": 0.98, "Vzz_1e21_V_per_m2": 8.81, "asymmetry": 0.57, "Vzz_axis": "at 89° to its shortest bond (to Sb)"}}}, "structure": {"cell": {"a": 12.923, "b": 4.269, "c": 7.257, "beta": 124.18}, "sites": [["Pd", "2a", 0, 0, 0], ["Au", "4i", 0.2738, 0, 0.2848], ["Sb", "4i", 0.0996, 0, 0.4528], ["Sb", "4i", 0.3682, 0, 0.0121]], "relaxed_in": "r²SCAN", "starting_structure": "a calculated one from the Alexandria database"}, "ground_state": {"method": "r²SCAN", "program": "dft", "energy_above_hull_meV_per_atom": 34, "magnetic_order": "none"}, "notes_on_the_results": {"notes": ["The parameters are for atoms at rest. Velocities are for the γ ray of 77.3 keV. The splitting has the sign of eQVzz, for the ground level's tabulated quadrupole moment Q of +547 mb (Stone, IAEA, INDC(NDS)-0833, 2021).", "At Au the isomer shift comes out as +2.56 mm/s.", "By Löwdin's projections in the DFT code, Au's d orbitals hold 9.60 electrons, and dxy + dx²−y² − (dxz + dyz)/2 − dz² is −0.08, with z along the axis of Vzz. These counts move charge from anions to cations, so they compare only between sites with like neighbours, and to about 0.03 electron. A positive imbalance makes Vzz more positive, but uneven p orbitals, which aren't counted, often outweigh it.", "The isomer shift is against a source in Pt, from the density at the nucleus by a straight line that is fitted to the measured shifts of 12 sites. It misses those by nearly a fifth of their range, so the shift isn't given as a value."]}, "run_times": {"this_property": ["r²SCAN single point with electric field gradients (7 atoms, 2,400 k-points): 79 s on 16 vCPUs (Intel Xeon).", "r²SCAN single point with electric field gradients on a coarser k-mesh as a check (7 atoms, 1,215 k-points): 1.7 min on 4 vCPUs (Intel Xeon).", "r²SCAN single point (7 atoms, 540 k-points): 13 s on 16 vCPUs (AMD EPYC).", "Together these used 31 vCPU-minutes."]}}